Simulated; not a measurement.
{"formula": "PbTeO4", "space_group": "C2/c", "property": "elastic stiffness", "method": {"name": "r²SCAN, from the stresses under strains of about 1% with the atoms relaxed, at 0 K", "program": "dft", "known_error": "In our tests of r²SCAN on semiconductors and insulators without moments, the bulk modulus was typically 6% from the measured one (167 crystals), and the shear modulus 4%, mostly too high (57)."}, "notes": ["The constants are the independent ones, in Voigt's notation, with x along a and y in the plane of a and b.", "The first three moduli are a polycrystal's, as Hill's means of Reuss's and Voigt's bounds, and they give the sound speeds and the Debye temperature. The hydrostatic bulk modulus is a single crystal's, in the limit of zero pressure. The minimum conductivity is Cahill's estimate of what vibrations alone would carry in the same solid fully disordered, at high temperature, and isn't the crystal's.", "An elastically stable crystal can still have unstable vibrations.", "The values leave out spin–orbit coupling.", "The remaining notes are on the crystal's structure and ground state.", "The gap in r²SCAN is typically 20 to 30% too narrow, by our tests."], "values": {"bulk_modulus_GPa": 96.8, "shear_modulus_GPa": 66.8, "young_modulus_GPa": 163, "poisson_ratio": 0.22, "elastically_stable": true, "elastic_constants_GPa": {"C11": 212, "C12": 45.8, "C13": 65.5, "C22": 172, "C23": 72.0, "C33": 151, "C44": 124, "C55": 71.9, "C66": 59.1, "C15": -13.0, "C25": -0.1, "C35": -41.6, "C46": -9.1}, "density_g_per_cm3": 8.2, "hydrostatic_bulk_modulus_GPa": 93.4, "bulk_modulus_bounds_GPa": [93.4, 100], "shear_modulus_bounds_GPa": [59.2, 74.4], "universal_anisotropy_index": 1.4, "bulk_over_shear_modulus": 1.45, "young_moduli_along_x_y_z_GPa": [182, 130, 88.7], "linear_compressibilities_along_x_y_z_per_TPa": [2.74, 3.03, 4.92], "longitudinal_sound_speed_km_per_s": 4.76, "transverse_sound_speed_km_per_s": 2.85, "mean_sound_speed_km_per_s": 3.16, "debye_temperature_K": 395, "minimum_lattice_thermal_conductivity_W_per_m_K": 1.0}, "structure": {"cell": {"a": 12.392, "b": 4.97, "c": 5.449, "beta": 105.66}, "sites": [["Pb", "4e", 0, 0.2431, 0.25], ["Te", "4c", 0.25, 0.25, 0], ["O", "8f", 0.1044, 0.384, 0.9406], ["O", "8f", 0.1969, 0.0486, 0.6773]], "relaxed_in": "r²SCAN", "starting_structure": "a calculated one from the Open Quantum Materials Database"}, "ground_state": {"method": "r²SCAN", "program": "dft", "energy_above_hull_meV_per_atom": 0, "magnetic_order": "none"}, "run_times": {"this_property": ["r²SCAN relaxation in a fixed cell for the elastic constants, 9 runs (12 atoms, 120 k-points): from 4 s to 23 s (both of those: 5 steps) on 16 vCPUs, summing to 2.1 min."]}}